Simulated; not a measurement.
{"formula": "NaSi", "space_group": "C2/c", "property": "point defect", "of": {"defect": "Ge on Si's site", "site": ["Si", "8f", 0.0644, 0.1973, 0.6912]}, "method": {"name": "r²SCAN supercell at one k-point, searched from several starting structures in PBEsol, corrected for its size, and set against HSE06's band edges", "program": "VASP 6.6.1, with our DFT code for the band edges and the permittivity, and pydefect 0.10.1 for the correction"}, "notes": ["Aligned by the mean electrostatic potential, HSE06's valence-band top lies 0.19 eV below r²SCAN's, and its conduction-band bottom 0.01 eV below r²SCAN's, whose gap is 1.50 eV with the supercell's settings. Unless it is said below, a deep level stays put while those edges move, so its depth changes by that edge's shift.", "The remaining notes are on the crystal's structure and ground state.", "The gap in r²SCAN is typically 20 to 30% too narrow, by our tests."], "caution": "Some of these results are doubtful; see the notes after them.", "values": {"host_band_gap_eV": 1.68, "stable_charges": [0], "transition_levels": [], "formation_energy_with_fermi_level_at_valence_band_top_eV": {"+2": 0.65, "+1": 0.32, "0": 0.03, "-2": 3.95}, "formation_energy_with_fermi_level_in_mid_gap_eV": 0.03, "growth_for_these_energies": {"favours_the_defect": "most", "chemical_potentials_from_elements_at_0_K_eV": {"Ge": -0.29, "Si": 0.0}, "in_equilibrium_with": ["solid NaGe from the Materials Project"]}}, "structure": {"cell": {"a": 12.096, "b": 6.43, "c": 11.062, "beta": 118.26}, "sites": [["Na", "8f", 0.1348, 0.0907, 0.4563], ["Na", "8f", 0.1455, 0.3358, 0.1439], ["Si", "8f", 0.0644, 0.1973, 0.6912], ["Si", "8f", 0.0951, 0.4557, 0.8583]], "relaxed_in": "r²SCAN", "starting_structure": "a measured one from the Crystallography Open Database"}, "ground_state": {"method": "r²SCAN", "program": "our DFT code", "energy_above_hull_meV_per_atom": 0, "magnetic_order": "none"}, "notes_on_the_results": {"notes": ["Charges from +2 to −2 were calculated, in a supercell of 48 atoms whose images lie 11.1 Å apart. There, at one mean-value k-point, away from Γ, VASP relaxed 19 defect structures with PBEsol, and then, with r²SCAN, the best at each charge that the defect held. A relaxation stops, often at its first step in the second functional, once it is predicted to gain under 4 meV more in the first or 8 meV in the second, and that gain is counted. One that runs out of steps may have up to 50 meV left. The size correction (after Kumagai and Oba) uses a static permittivity of 12.3 to 16.2 by axis. Of two sites it is on the one that is lowest at a charge of 0, by 0.03 eV in PBEsol. Its other charges were started only there, and on another site its levels may differ.", "The defect is neutral at every Fermi level, with no level in the gap. No positive state was found to be stable in the gap (though the crossing (+1/0) lies only 0.30 eV inside the valence band). No negative state was found to be stable in the gap (though the crossing (0/−2) lies only 0.28 eV inside the conduction band).", "At a charge of 0, it has 3 Si at 2.46 to 2.54 Å and 1 Na at 2.86 Å, where Si had 3 Si at 2.38 to 2.46 Å and 1 Na at 2.86 Å.", "At a charge of −2 it or the atoms near it can rearrange, but the best such structure that was found misses being stable by 0.57 eV where it comes nearest: it has 2 Si at 2.48 to 2.58 Å and 3 Na at 2.92 to 2.97 Å, where Si had 3 Si at 2.38 to 2.46 Å and 2 Na at 2.86 to 3.10 Å (of which 1 Si is now 3.57 Å away), and lies 0.6 Å off the site.", "At a charge of +1, where it isn't stable, the last carriers may be the band's own, which only so small a cell holds near the defect. An electron that might trap itself beside it wasn't sought. Only the nearest neighbours are listed, so longer bonds may be left out."], "on_the_method": {"known_error": "This sort of defect wasn't checked systematically, but donors' levels deeper than 0.1 eV were 0.4 eV from measured ones on average, and anion vacancies' 0.6 eV; formation energies were 0.5 eV off for Schottky and Frenkel pairs, nearly all in halides, and a like calculation of neutral oxygen vacancies was 0.8 eV off."}}, "run_times": {"this_property": ["Our DFT code, r²SCAN single point (16 atoms, 24 k-points): 5 s on 4 vCPUs (AMD EPYC).", "Our DFT code, HSE06 single point with band energies (16 atoms, 60 k-points, bands at 4 k-points): 2.6 min on 32 vCPUs (Intel Xeon).", "Our DFT code, r²SCAN single point with band energies (16 atoms, 60 k-points, bands at 4 k-points): 8 s on 4 vCPUs (AMD EPYC 9R45).", "Our DFT code, r²SCAN DFPT Γ-point phonons, permittivity and Born charges with their ground state (16 atoms, 48 k-points, further k-points of its own for the field's response): 78 s on 16 vCPUs (AMD EPYC).", "pydefect, finite-size charge corrections, 17 runs: 2 to 3 s each on 4 vCPUs (AMD EPYC), summing to 46 s.", "Its runs, timed or not, include those on the perfect crystal, and any on an element, but not those behind its hull of competing phases."]}}